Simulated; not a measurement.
{"formula": "CaNi4Sn2", "space_group": "I4/mcm", "property": "pair of antisites", "of": {"defect": "Ni and Sn on each other's sites", "charge": 0}, "method": {"name": "r²SCAN supercell, relaxed in a fixed cell", "program": "dft", "known_error": "It wasn't checked against measurement; in our tests larger cells changed it by up to 0.52 eV, and may change it by more where the two atoms aren't neighbours or leave their sites."}, "notes": ["Two nearby atoms of unlike elements, from among Ca, Ni and Sn, were exchanged in a supercell of 56 atoms that repeats every 10.8 Å, and all atoms were relaxed in the fixed cell.", "The values leave out spin–orbit coupling."], "structure": {"cell": {"a": 7.652, "c": 7.774}, "sites": [["Ca", "4a", 0, 0, 0.25], ["Ni", "16l", 0.1388, 0.6388, 0.1645], ["Sn", "8h", 0.341, 0.841, 0]], "relaxed_in": "r²SCAN", "starting_structure": "a calculated one from the Materials Project"}, "values": {"energy_to_exchange_two_nearby_atoms_eV": 1.71}, "ground_state": {"method": "r²SCAN", "program": "dft", "energy_above_hull_meV_per_atom": 0, "magnetic_order": "none"}, "notes_on_the_results": {"notes": ["The cheapest pair that stays exchanged is Ni–Sn (2.53 Å), whose exchange takes 1.71 eV.", "The mean distance to the atoms that were nearest to each site goes from 2.59 to 2.70 Å with Sn on Ni's site (5 Ni and 3 Sn, which end at 2.46 to 2.97 Å) and from 2.60 to 2.50 Å with Ni on Sn's site (1 Sn and 7 Ni, which end at 2.43 to 2.68 Å). Those atoms are each site's nearest before the swap, and needn't be so afterwards. The only distance that shortens by 0.4 Å or more, to under 3.6 Å, is Ni–Sn, from 3.44 to 2.81 Å.", "One Ni lies 6.4 Å away, about as far as the supercell reaches, yet its bond to one Ni, which is 5.6 Å from the defect, goes from 3.15 to 3.26 Å. So the distortion may be that of the defect and its copies together, and a lone one's may differ. A learned potential (PET-OMat) gave DFT its first guesses, and found no other low minimum by pushing the atoms around this pair, leaving aside any in which it goes back. Also relaxed: Ni–Sn (2.62 Å), 0.17 eV higher; Ca–Ni (4.38 Å), 3.01 eV higher. Ca–Ni (3.03 Å) doesn't count, since on relaxing one of the two atoms goes back to its own site. Ca–Ni (4.38 Å), which is much dearer, fails a check, so its own energy is unsure. One Ca lies 5.4 Å away, about as far as the supercell reaches, yet its bond to one Sn, which is 5.3 Å from the defect, goes from 3.47 to 3.82 Å. So the distortion may be that of the defect and its copies together, and a lone one's may differ. A further pair was relaxed only with that potential, which puts Ca–Sn (3.47 Å) higher, though it can misrank them."]}, "run_times": {"this_property": ["The learned potential PET-OMat, relaxations of a supercell with an antisite pair, 2 runs (56 atoms): 47 s (1 defect position) and 48 s (4 defect positions) on 16 vCPUs.", "r²SCAN relaxation in a fixed cell, 7 runs (56 atoms, 16 k-points): from 55 s (5 steps) to 4.1 min (spin-polarised, 6 steps) on 16 vCPUs (Intel Xeon), summing to 17 min.", "r²SCAN single point, 13 runs: from 1.8 min (14 atoms, 800 k-points) to 30 min (56 atoms, 200 k-points, spin-polarised) on 16 vCPUs, summing to 83 min.", "r²SCAN single point (14 atoms, 4×4×4 k-mesh): 13 s on 4 vCPUs (Intel Xeon).", "Together these used 27 vCPU-hours.", "Its runs, timed or not, include those on the perfect crystal."]}}